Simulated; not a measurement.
{"conductor": "Al3Sc (L12)", "boundary": "Σ9 (114)[1-10] symmetric tilt boundary", "disorientation_deg": 38.9, "series": ["The resistance of grain boundaries in Al3Sc (L12): symmetric tilt about [1-10]", "The resistance of grain boundaries in Al3Sc (L12): the misorientation of the (114) twin, on other planes through [1-10]", "The resistance of the Σ9 (114)[1-10] symmetric tilt boundary in cubic conductors"], "method": "Landauer transmission at zero bias between two semi-infinite perfect crystals, from plane-wave PAW DFT in our DFT code, in r²SCAN, PBEsol and LAK (the meta-GGA of Lebeda, Aschebrock and Kümmel), all on one structure. The junction's potential comes from a slab of 204 atoms, with about 15 Å or more of each crystal, k-points that span 38 Å or more, a Gaussian smearing of 0.1 eV and no search for lower electronic states. The program then solved that slab again with Fermi–Dirac occupations at 300 K, on k-points that it chose for an error of 1% in the resistance (110 inequivalent ones in r²SCAN, where the table of runs counts the first run's). Each crystal's potential comes from a bulk run of its own. The plane waves fade out smoothly around 330 eV in r²SCAN, 300 eV in PBEsol and 570 eV in LAK. The conductance per area, G, is averaged over the electrons' energies at 300 K, with the atoms at rest, and is summed over 280 inequivalent k-points in r²SCAN, which the program refined. With G₁ and G₂ the perfect crystals' ballistic conductances, the specific resistance is 1/G − (1/G₁ + 1/G₂)/2, a formula that takes the arriving electrons' directions to be randomised. 1 fΩ m² is 10⁻¹⁵ Ω m².", "structure_found_by": "The clean boundary is flat, ordered and at 0 K. 780 trials on interatomic potentials, ranked by the learned potential PET-MAD, proposed its forms, at the crystal's own composition. r²SCAN relaxed the best in a periodic bicrystal, whose boundaries are about 14 Å apart, and this is the lowest that ended soundly, or the simplest that ties with it. It was then set between two perfect crystals at r²SCAN's lattice, which were held at the offset of that bicrystal's grains, and r²SCAN relaxed the 20 Å between them again, in a slab with about 7 Å or more of each.", "tests": "On 15 ordered grain boundaries in 11 conductors, 25 Å of each crystal in the slab changed the resistance by at most 0.5%. Relaxing a region about 10 Å thicker around each of those boundaries changed its resistance by at most 2%. As a second code, SIESTA with TBtrans repeated 200 of our smaller ordered boundaries in PBEsol, on the same structures and by the same formula. Of those, 95 had a guest, and 183 were drawn at random. It gave no result on 2 more. Our DFT code's whole resistance differed from SIESTA's by a median 1.3%, and by at most 20%.", "lab_check": "We found no usable measurement of the resistance of a boundary or fault in such a compound. On elemental metals' clean boundaries this method missed its lab check, as in earlier studies, since real polycrystals resisted up to several times as much.", "doubts": ["Some of these results are doubtful; see the notes after them."], "results": {"r²SCAN": {"specific_resistance_fOhm_m2": 1.67, "conductance_per_fOhm_m2": 0.2938, "perfect_crystal's_ballistic_conductance_per_fOhm_m2": 0.577, "percent_of_channels_reflected": 49.1, "program's_estimate_of_the_k_sum's_error_in_the_conductance_percent": 0.7}, "PBEsol": {"specific_resistance_fOhm_m2": 1.66, "conductance_per_fOhm_m2": 0.2957, "perfect_crystal's_ballistic_conductance_per_fOhm_m2": 0.58, "percent_of_channels_reflected": 49.0, "program's_estimate_of_the_k_sum's_error_in_the_conductance_percent": 0.6}, "LAK": {"specific_resistance_fOhm_m2": 1.69, "conductance_per_fOhm_m2": 0.2916, "perfect_crystal's_ballistic_conductance_per_fOhm_m2": 0.576, "percent_of_channels_reflected": 49.4, "program's_estimate_of_the_k_sum's_error_in_the_conductance_percent": 0.7}}, "range_across_methods_as_percent_of_their_mean": 2.2, "resistivity_that_one_such_boundary_across_a_line_every_10_nm_would_add_uOhm_cm": {"r²SCAN": 16.7, "PBEsol": 16.6, "LAK": 16.9}, "copper_calculated_likewise": {"boundary": "Σ5 (210)[001] symmetric tilt boundary", "specific_resistance_fOhm_m2": {"r²SCAN": 0.142, "PBEsol": 0.14, "LAK": 0.146}, "this_boundary's_over_that": {"r²SCAN": 12, "PBEsol": 12, "LAK": 12}}, "the_boundary": {"about": "In r²SCAN, for the clean boundary in the periodic bicrystal. A bond joins unlike atoms within 3.61 Å. An atom is disturbed if its neighbours lie, as a root mean square, over a tenth of the shortest bond from their places in either grain.", "lattice_constants_A": [4.087, 4.087, 4.087], "energy_J_m2": 0.886, "excess_volume_A3_per_A2": 0.43, "repeat's_area_A2": 70.9, "the_boundary's_plane_is": "no mirror or glide plane", "disturbed_atoms_per_nm2": 25.4, "net_bonds_missing_per_nm2": 5.6, "shortest_distances_A": {"bicrystal": {"Al–Al": 2.65, "Al–Sc": 2.77, "Sc–Sc": 3.13}, "bulk": {"Al–Al": 2.89, "Al–Sc": 2.89, "Sc–Sc": 4.09}}}, "its_electrons": {"method": "r²SCAN", "percent_reflected_at_0.15_eV_below_the_Fermi_level_at_it_and_0.15_eV_above": [51, 49, 48], "least_and_most_Bader_charge_e": {"between_the_crystals": {"Al": [-0.7, -0.33], "Sc": [1.23, 1.42]}, "in_the_lower_crystal": {"Al": -0.43, "Sc": 1.26}}}, "structure": {"repeat_in_the_plane_A": [[5.7793, 0.0, 0.0], [0.0, 12.2598, 0.0]], "lower_crystal": {"fills_the_heights_below_A": 4.19, "vectors_A": [[5.7793, 0.0, 0.0], [0.0, 12.2598, 0.0], [-2.8897, 2.7244, 0.9632]], "atoms_A": [["Sc", 1.445, 11.535, 4.431], ["Al", 0.0, 12.216, 6.839], ["Al", 2.89, 12.216, 6.839], ["Al", 1.445, 14.259, 5.394]]}, "atoms_between_A": [["Al", 4.335, 11.525, 4.443], ["Sc", 1.445, 11.528, 4.445], ["Al", 0.0, 6.769, 4.921], ["Al", 2.89, 6.769, 4.921], ["Al", 1.445, 1.997, 5.392], ["Sc", 4.335, 1.993, 5.395], ["Al", 2.89, 9.482, 5.885], ["Al", 0.0, 9.482, 5.885], ["Al", 4.335, 4.728, 6.36], ["Sc", 1.445, 4.721, 6.364], ["Al", 0.0, 12.202, 6.851], ["Al", 2.89, 12.202, 6.851], ["Al", 1.445, 7.452, 7.341], ["Sc", 4.335, 7.462, 7.351], ["Al", 2.895, 2.672, 7.797], ["Al", -0.006, 2.672, 7.797], ["Sc", 1.445, 10.164, 8.304], ["Al", 4.335, 10.172, 8.334], ["Al", 2.89, 5.414, 8.767], ["Al", 0.0, 5.414, 8.767], ["Sc", 4.335, 0.621, 9.234], ["Al", 1.445, 0.595, 9.273], ["Al", 2.892, 8.173, 9.778], ["Al", -0.003, 8.173, 9.778], ["Sc", 1.445, 3.333, 10.175], ["Al", 4.335, 3.353, 10.186], ["Al", 2.917, 10.852, 10.833], ["Al", 5.752, 10.852, 10.833], ["Al", 1.445, 6.116, 11.167], ["Sc", 4.335, 6.171, 11.166], ["Al", 2.922, 1.234, 11.636], ["Al", 5.747, 1.234, 11.636], ["Sc", 1.445, 8.788, 12.185], ["Al", 4.335, 8.851, 12.36], ["Al", -0.002, 4.16, 12.481], ["Al", 2.892, 4.16, 12.481], ["Al", 1.445, 11.5, 13.215], ["Sc", 4.335, 11.561, 13.797], ["Al", 5.745, 6.766, 13.804], ["Al", 2.924, 6.766, 13.804], ["Sc", 1.445, 2.12, 13.814], ["Al", 4.335, 2.209, 13.825], ["Al", -0.002, 4.198, 15.127], ["Al", 2.892, 4.198, 15.127], ["Al", 4.335, 8.938, 15.283], ["Sc", 1.445, 8.942, 15.308], ["Al", 5.741, 1.33, 16.012], ["Al", 2.928, 1.33, 16.012], ["Al", 1.445, 6.206, 16.391], ["Sc", 4.335, 6.237, 16.424], ["Al", 2.915, 10.948, 16.76], ["Al", 5.754, 10.948, 16.76], ["Al", 4.335, 3.426, 17.407], ["Sc", 1.445, 3.43, 17.447], ["Al", 0.003, 8.259, 17.787], ["Al", 2.887, 8.259, 17.787], ["Al", 1.445, 0.693, 18.355], ["Sc", 4.335, 0.706, 18.392], ["Al", 0.001, 5.51, 18.819], ["Al", 2.888, 5.51, 18.819], ["Al", 4.335, 10.244, 19.212], ["Sc", 1.445, 10.252, 19.275], ["Al", 2.895, 2.762, 19.811], ["Al", 5.774, 2.762, 19.811], ["Sc", 4.335, 7.547, 20.236], ["Al", 1.445, 7.542, 20.24], ["Al", -0.001, 0.023, 20.753], ["Al", 2.891, 0.023, 20.753], ["Al", 4.335, 4.819, 21.235], ["Sc", 1.445, 4.815, 21.225], ["Al", 2.89, 9.567, 21.7], ["Al", -0.001, 9.567, 21.7], ["Al", 1.445, 2.085, 22.207], ["Sc", 4.335, 2.079, 22.202], ["Al", 0.0, 6.857, 22.67], ["Al", 2.89, 6.857, 22.67], ["Al", 4.335, 11.614, 23.157], ["Sc", 1.445, 11.614, 23.152], ["Al", 2.89, 4.133, 23.639], ["Al", 0.0, 4.133, 23.639]], "upper_crystal": {"fills_the_heights_above_A": 23.884, "vectors_A": [[-5.7793, 0.0, 0.0], [0.0, -12.2598, 0.0], [2.8897, -2.7244, 0.9632]], "atoms_A": [["Sc", 4.335, 0.725, 18.345], ["Al", 5.779, 0.044, 20.753], ["Al", 2.89, 0.044, 20.753], ["Al", 4.335, -1.999, 19.308]]}}, "notes_on_the_results": {"doubts": ["In the transmission's longer slab r²SCAN leaves a force of 0.10 eV/Å on a relaxed atom."]}, "run_times": ["r²SCAN relaxation between two leads, in our DFT code (140 atoms): 10 s on one H200.", "r²SCAN transmission in our DFT code (204 atoms): 234 s on one H200.", "PBEsol transmission in our DFT code (204 atoms): 187 s on one H200.", "LAK transmission in our DFT code (204 atoms): 563 s on one H200."]}